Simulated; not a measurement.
{"formula": "CaBeOsO5", "space_group": "C2/c", "property": "relaxed structure and formation energy", "method": {"name": "r²SCAN", "program": "dft", "known_error": "On oxides and halides in our tests, it missed measured formation enthalpies by 0.07 eV per atom and volumes by 1% on average. Its competing phases and elements may have used any of our builds. Put on one zero, their energies agreed within 0.13 meV per atom in nine of ten, but about one magnetic run in fifty ended in another state."}, "notes": ["A learned potential took the relaxation's first steps, and DFT finished it. No distortion of lower symmetry was looked for, except any that an order of spins or orbitals brings, so the crystal may be unstable against one.", "The values with spin–orbit coupling rest on a further run, with no atom moved and the spins started along c. All the others leave it out.", "The hull is built from a list of measured and predicted phases of these elements, in the same method. Most of those were relaxed by a learned potential and then loosely by DFT, which in a few left the potential's cell as it was.", "In our tests the cohesive energies of 22 transition metals missed by 0.4 eV per atom on average, and a compound carries its elements' errors in proportion.", "The states at the Fermi level are averaged over about 0.1 eV.", "A label such as O1 counts that element's sites, in the structure's order.", "The formation energy is relative to fcc Ca, hcp Be, hcp Os and O₂ molecules.", "Our list of phases has no other structure of this formula, so none was compared.", "Without a U, r²SCAN can turn an insulating oxide or halide with moments into a metal.", "The magnetic orders were compared without spin–orbit coupling, which is strong on Os, and can change which is lowest.", "r²SCAN can give a metal moments that are too large, or that the real one lacks, and can choose the wrong order."], "caution": "Some of these results are doubtful; see the notes after them.", "values": {"formation_energy_eV_per_atom": -2.134, "energy_above_hull_meV_per_atom": 37, "cohesive_energy_eV_per_atom": 5.66, "band_gap_eV": 0.0, "states_at_fermi_level_per_eV_per_atom": 0.22, "unenhanced_sommerfeld_coefficient_mJ_per_K2_per_mol_of_atoms": 0.52, "density_g_per_cm3": 5.97, "volume_Å3_per_atom": 11.1, "magnetic_order": "antiferromagnetic", "kind_of_order_is_decided_in_this_method": false, "net_moment_μB_per_formula_unit": 0.0, "formation_energy_with_spin_orbit_eV_per_atom": -2.138, "band_gap_with_spin_orbit_eV": 0.0, "states_at_fermi_level_with_spin_orbit_per_eV_per_atom": 0.22, "dimensions_of_bonding": 3, "is_polar": false, "nearest_neighbours_Å": {"Be–O": 1.63, "Os–O": 1.89, "Ca–O": 2.28}, "neighbours": {"Ca": "9 O (5 at 2.28 to 2.36, 2 at 2.66 and 2 at 3.24 Å), 1 Be at 3.01 Å and 2 Os at 3.25 Å [2 more O at 3.54 Å]", "Be": "4 O (2 at 1.63 and 2 at 1.67 Å) [BeO₄ tetrahedron, angles 101 to 114°]", "Os": "6 O (4 at 1.89 and 2 at 1.94 Å) [OsO₆ octahedron]", "O1": "2 Os at 1.89 Å (141° apart) and 1 Ca at 2.28 Å", "O2": "1 Be at 1.63 Å, 1 Os at 1.94 Å and 2 Ca at 2.36 and 2.66 Å", "O3": "1 Be at 1.67 Å, 1 Os at 1.89 Å and 2 Ca at 2.33 and 3.24 Å"}, "shortest_distances_of_other_pairs_Å": {"Be–Os": 3.2, "Os–Os": 3.55, "Be–Be": 3.8, "Ca–Ca": 3.97}, "lowest_mixture_of_other_formulas": [{"formula": "CaOsO4", "space_group": "P2_1/c", "share_of_atoms": 0.75, "formation_energy_eV_per_atom": -1.901, "structure_is_by_analogy": true}, {"formula": "BeO", "space_group": "P6_3mc", "share_of_atoms": 0.25, "formation_energy_eV_per_atom": -2.978, "structure_is_from": "the Materials Project"}], "energy_above_that_mixture_meV_per_atom": 37}, "structure": {"cell": {"a": 6.417, "b": 8.569, "c": 7.107, "beta": 114.65}, "sites": [["Ca", "4e", 0, 0.3393, 0.25], ["Be", "4e", 0, 0.69, 0.25], ["Os", "4a", 0, 0, 0], ["O", "4e", 0, 0.0737, 0.25], ["O", "8f", 0.1006, 0.2057, 0.6147], ["O", "8f", 0.1924, 0.4339, 0.9101]], "relaxed_in": "r²SCAN", "before_relaxation": {"source": "a calculated one from the Alexandria database", "space_group": "C2/c", "cell": {"a": 6.482, "b": 8.661, "c": 7.184, "beta": 114.75}, "sites": [["Ca", "4e", 0, 0.3406, 0.25], ["Be", "4e", 0, 0.6893, 0.25], ["Os", "4a", 0, 0, 0], ["O", "4e", 0, 0.0759, 0.25], ["O", "8f", 0.1005, 0.205, 0.6164], ["O", "8f", 0.1908, 0.4332, 0.9103]]}}, "notes_on_the_results": {"notes": ["Through its 9 O, Ca shares edges with 4 Ca, 3 Be and 4 Os, and corners with 2 Be and 2 Os. Through its 4 O, Be shares edges with 3 Ca, and corners with 2 Ca and 4 Os. Through its 6 O, Os shares edges with 4 Ca, and corners with 2 Ca, 4 Be and 2 Os (Os–O–Os 141°).", "The magnetic order is undecided, since the lowest states are too close to rank with confidence.", "In its magnetic order, a distortion shifts atoms by up to 0.02 Å, which is averaged out in the structure that is given.", "It has no gap, as the valence and conduction bands overlap, by at least 0.43 eV.", "With spin–orbit coupling it has no gap, as the valence and conduction bands overlap by at least 0.46 eV. Without it there is none, as they overlap by at least 0.43 eV. The two overlaps come from different k-points, so a change in them needn't all be the coupling's."]}, "run_times": {"relaxation_and_ground_state": ["The learned potential PET-MAD, first guess at the structure, which DFT may not use (16 atoms): 10 s on 4 vCPUs (AMD EPYC).", "r²SCAN single point, 2 runs (16 atoms): 13 s (180 k-points, light settings) and 15 s (63 k-points, spin-polarised) on 4 vCPUs (Intel Xeon).", "r²SCAN single point, 21 runs (spin-polarised): from 8 s (16 atoms, 180 k-points, light settings) to 84 s (32 atoms, 288 k-points) on 16 vCPUs (Intel Xeon), summing to 9.9 min.", "r²SCAN relaxation, 5 runs (spin-polarised): from 30 s (32 atoms, 120 k-points, 6 steps) to 88 s (32 atoms, 120 k-points, 7 steps) on 16 vCPUs (Intel Xeon), summing to 4.6 min.", "r²SCAN single point with band energies, 3 runs (32 atoms, 288 k-points, spin-polarised): from 75 s (bands at 10 k-points) to 2.9 min (bands at 191 k-points) on 16 vCPUs (Intel Xeon), summing to 6.3 min.", "r²SCAN single point with density of states (32 atoms, 60 k-points, 480-point k-mesh for the density of states, spin-polarised): 77 s on 16 vCPUs (Intel Xeon).", "r²SCAN+SOC single point with density of states (32 atoms, 60 k-points, 480-point k-mesh for the density of states): 3.5 min on 16 vCPUs (Intel Xeon).", "r²SCAN+SOC single point with band energies (32 atoms, 60 k-points, bands at 11 k-points): 59 s on 16 vCPUs (Intel Xeon).", "Together these used 7.1 vCPU-hours."]}}